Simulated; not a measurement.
{"material": "amorphous SiO₂/largely crystalline HfO₂ with an oxide layer of 50% Sn and 50% W, at 10.9×10¹⁴ cations/cm²", "family": "thinner and thicker dipole layers between amorphous silica and largely crystalline hafnia", "design": {"dopant": "W", "codopant": "Sn", "share": 50, "cations": 12}, "added_cations_1e14_per_cm2": {"Sn": 5.44, "W": 5.44}, "method": "Learned potentials made this structure. NEP89 quenched the two films, and PET-MAD relaxed them, and then, with every mass set to 25 u, melted the middle of the stack at 5000 K, held it at 3200 K for 4.5 ps, cooled it to 1400 K in 9 ps and then to 100 K, and relaxed it. r²SCAN at 500 eV (PAW, Γ point, dipole correction) then relaxed it for up to 12 steps, towards 0.12 eV/Å. Atoms tagged 0 stayed where the potentials put them, and those tagged 2 moved as one body. The undoped stacks' and crystalline oxides' values were calculated beforehand in the DFT code, with the same PAW files. A threshold shift is the vacuum step of a blank, which is the same stack with a layer of HfO₂, less this stack's. The blank's layer has as many cations as this one. What HSE06 adds to the blank is taken from a blank with eight. No cell was tested for whether bonds still join the silica to the hafnia.", "check_against_measurements": "At this dose the method failed its check. With La, Al and Y, mean shifts from the blank were 0.37 V off, where predicting no shift gives 0.29, though the three came out in the measured order. From the stack with no layer, which wasn't the check's zero, they were 0.20 V off. The measured values were interpolated or scaled from other doses, and the other elements and quantities are unchecked at this one. No measured shift was compared for Sn. No measured shift was compared for W.", "limits": "There is no silicon channel, gate metal or fixed charge, and the layer was put at the interface by hand. The potentials have no explicit long-range electrostatics. PET-MAD's energies favour large dipoles more than r²SCAN's do, so it probably exaggerates differences between layers. The slab's free faces can set its gap. The melt's height is fixed by an assumed volume for each oxide, which the added thickness mostly repeats.", "note": "This is one small glass. Its step scatters from glass to glass by 0.6 to 1.2 V, depending on the layer, so only the mean of many is a prediction. A state's shares are as the DFT code divides it among the atoms, and another division would give other shares.", "zero_of_the_shifts": "The blank only adds HfO₂ to HfO₂, which should shift nothing, yet its vacuum step lies 0.41 ± 0.05 V from that of the stack with no layer, for an unknown cause. So the zero of these shifts is unsure by about that much, and those from the blank were mostly more negative than the measured ones.", "threshold_shift_of_all_cells_V": {"mean": -0.424, "standard_error": 0.084, "cells": 115, "mean_from_the_stack_with_no_layer": -0.031}, "r2SCAN": {"vacuum_step_hafnia_less_silica_eV": -0.586, "slab_gap_eV": 2.549, "highest_filled_state_shares": {"O": 0.95, "Si": 0.0, "Hf": 0.05, "W": 0.0, "Sn": 0.0}, "lowest_empty_state_shares": {"O": 0.52, "Si": 0.02, "Hf": 0.02, "W": 0.13, "Sn": 0.31}, "threshold_shift_V": -1.218, "largest_force_left_eV_per_angstrom": 0.118, "dopants": {"Sn": {"effective_coordination_number": 4.77, "oxygen_bond_angstrom": 2.004, "share_of_its_oxygens_on_Si": 0.29, "share_of_its_oxygens_on_Hf": 0.5}, "W": {"effective_coordination_number": 4.26, "oxygen_bond_angstrom": 1.822, "share_of_its_oxygens_on_Si": 0.04, "share_of_its_oxygens_on_Hf": 0.56}}, "Si_O_Si_bridges": 43, "oxygens_on_one_Si": 10, "O_O_bonds": 0}, "structure_from_the_learned_potentials": {"cell_angstrom": [10.5, 10.5, 32.0], "elements": "O O Si O O O O O O Si Si O Si Si Si O O O Si O O O Si O O O Si Si O O Si O O O Si O Si O O Si O O O O O Si O Si O Si Si O O Si Si Si O O O O O Si O O O O Si Si O O O O Hf Hf O Hf O O Hf O Hf O O Hf Hf O Hf O Hf O O O O O O Hf O O O O O Hf O Hf O O Hf Hf O O Hf O O O O O O O O O Hf O O O O Hf O O Hf Hf Hf O O Hf O Hf Hf O O O O O Hf O O W O W O O O O W Sn O W O O O Sn O O W Sn O Sn O O Sn O O O O O Sn O O O O O O W O O O O", "tags": "100001000111110101000100000111101001000111011101100111001001000100101010111212121111222121222211111122111121212122212122121122121111222222221122111111111111111111111111111111111111111111", "positions_angstrom": [[5.117, 4.028, 10.274], [2.27, 1.735, 8.492], [4.449, 5.534, 6.295], [8.019, 7.15, 5.302], [8.524, 3.012, 6.526], [10.03, 6.854, 10.371], [5.318, 6.712, 5.554], [0.569, 9.319, 8.742], [6.514, 10.289, 7.792], [2.959, 0.781, 9.636], [0.498, 8.382, 13.831], [5.737, 8.626, 9.766], [9.466, 1.727, 12.391], [2.778, 7.37, 12.186], [6.81, 8.898, 8.61], [8.858, 3.0, 13.246], [5.598, 1.404, 5.929], [8.326, 9.044, 9.257], [6.651, 0.181, 6.194], [6.735, 7.722, 7.5], [9.37, 0.597, 7.946], [8.23, 0.7, 12.256], [8.494, 4.187, 7.639], [1.124, 5.967, 8.418], [9.398, 8.479, 6.993], [2.342, 7.92, 7.271], [1.857, 1.486, 6.904], [10.026, 3.671, 10.224], [4.342, 1.438, 10.128], [0.479, 6.827, 14.328], [9.35, 4.48, 12.835], [7.057, 4.287, 8.34], [3.44, 2.831, 12.168], [2.818, 5.676, 6.201], [5.484, 4.293, 8.684], [7.563, 8.872, 14.954], [4.62, 2.615, 6.427], [8.17, 0.663, 5.757], [8.886, 5.684, 7.223], [5.693, 8.519, 11.387], [6.41, 0.785, 14.203], [0.912, 4.504, 10.406], [1.88, 10.378, 6.672], [2.13, 6.916, 10.756], [10.04, 2.207, 10.923], [0.937, 6.103, 10.017], [4.791, 5.529, 7.89], [1.416, 5.549, 14.048], [5.865, 10.007, 11.981], [1.972, 9.331, 7.906], [1.638, 6.504, 6.951], [0.308, 9.186, 15.202], [9.781, 8.642, 12.792], [4.718, 2.661, 11.135], [9.27, 1.555, 6.622], [6.573, 7.714, 5.88], [1.911, 8.539, 12.965], [0.367, 1.914, 6.346], [4.869, 4.063, 5.695], [6.019, 2.155, 11.962], [4.868, 2.918, 8.029], [9.285, 6.987, 6.341], [3.149, 9.836, 8.898], [9.024, 4.523, 11.208], [9.59, 3.572, 8.667], [6.321, 9.27, 5.408], [6.627, 0.789, 12.616], [9.541, 9.507, 8.249], [2.06, 0.512, 10.962], [3.066, 2.214, 6.107], [2.678, 6.034, 13.142], [0.346, 6.641, 5.949], [6.725, 2.017, 21.572], [8.252, 5.229, 22.084], [9.641, 2.024, 19.358], [3.107, 0.769, 25.161], [6.542, 5.653, 23.052], [8.357, 9.861, 24.682], [5.111, 1.284, 18.733], [6.606, 7.456, 26.695], [8.443, 9.285, 22.601], [5.719, 8.058, 17.061], [10.206, 0.651, 23.061], [8.222, 0.126, 18.938], [10.107, 6.017, 25.172], [3.103, 4.643, 26.646], [8.36, 3.352, 26.268], [8.563, 0.245, 21.083], [4.858, 8.604, 26.266], [6.919, 1.61, 19.629], [1.358, 7.133, 24.88], [4.856, 1.888, 24.875], [4.858, 7.135, 24.877], [3.105, 9.893, 26.629], [5.462, 3.31, 15.283], [4.82, 4.653, 22.535], [4.146, 2.801, 19.766], [3.121, 5.976, 23.011], [6.303, 6.489, 19.074], [6.994, 8.98, 19.359], [10.106, 7.455, 26.695], [3.107, 6.016, 25.172], [5.994, 3.412, 17.93], [1.377, 9.775, 22.523], [3.206, 0.511, 23.024], [1.576, 10.161, 17.289], [6.606, 6.019, 25.169], [10.482, 8.823, 17.187], [10.111, 2.202, 26.688], [3.718, 1.566, 17.176], [8.357, 8.607, 26.267], [6.629, 0.586, 23.014], [8.362, 4.611, 24.689], [1.361, 1.887, 24.87], [1.353, 9.858, 24.682], [8.832, 7.352, 17.34], [6.609, 9.899, 26.638], [0.453, 4.486, 13.262], [4.862, 9.86, 24.683], [10.112, 4.645, 26.646], [5.035, 9.655, 22.539], [3.107, 2.199, 26.695], [3.207, 8.446, 22.905], [2.722, 0.822, 14.503], [4.853, 4.609, 24.689], [4.856, 3.352, 26.27], [0.314, 3.652, 21.06], [6.608, 4.646, 26.64], [1.283, 4.859, 22.408], [3.303, 1.864, 21.476], [8.28, 7.366, 19.468], [2.785, 3.522, 22.395], [8.356, 7.136, 24.878], [10.109, 0.768, 25.162], [6.607, 2.205, 26.691], [1.357, 8.602, 26.266], [6.607, 0.77, 25.163], [3.11, 7.453, 26.698], [10.106, 9.897, 26.637], [8.358, 1.887, 24.875], [5.066, 2.688, 22.448], [6.362, 4.212, 20.931], [1.36, 3.351, 26.268], [1.357, 4.607, 24.687], [9.997, 5.602, 23.016], [2.259, 1.018, 16.296], [6.592, 0.471, 17.478], [9.796, 3.923, 19.028], [4.443, 9.859, 18.651], [1.438, 0.955, 21.158], [1.186, 7.154, 17.425], [6.913, 7.544, 11.8], [5.094, 8.193, 18.784], [10.045, 1.788, 21.414], [3.705, 4.945, 17.859], [2.569, 6.052, 16.942], [6.591, 8.562, 22.807], [10.306, 8.611, 22.667], [4.902, 0.568, 20.913], [7.311, 7.341, 16.1], [9.049, 10.371, 17.028], [8.32, 7.284, 21.438], [3.061, 7.326, 21.405], [2.156, 1.407, 12.686], [7.912, 2.314, 15.882], [5.132, 4.692, 19.336], [4.283, 7.891, 11.902], [8.968, 5.325, 20.004], [7.513, 0.254, 15.723], [8.629, 5.836, 13.301], [4.171, 5.684, 20.835], [8.428, 3.026, 22.008], [4.69, 8.229, 20.813], [1.109, 2.264, 16.377], [8.811, 7.235, 11.874], [8.668, 4.025, 17.698], [3.524, 7.031, 15.942], [0.782, 4.463, 18.35], [1.606, 6.23, 21.013], [0.271, 1.177, 13.176], [9.599, 8.973, 19.135], [6.789, 3.659, 16.282], [2.018, 8.682, 20.804], [7.093, 5.423, 15.792], [3.581, 7.294, 18.655], [1.879, 5.005, 15.528]]}, "structure_after_r2SCAN": {"cell_angstrom": [10.5, 10.5, 32.0], "elements": "O O Si O O O O O O Si Si O Si Si Si O O O Si O O O Si O O O Si Si O O Si O O O Si O Si O O Si O O O O O Si O Si O Si Si O O Si Si Si O O O O O Si O O O O Si Si O O O O Hf Hf O Hf O O Hf O Hf O O Hf Hf O Hf O Hf O O O O O O Hf O O O O O Hf O Hf O O Hf Hf O O Hf O O O O O O O O O Hf O O O O Hf O O Hf Hf Hf O O Hf O Hf Hf O O O O O Hf O O W O W O O O O W Sn O W O O O Sn O O W Sn O Sn O O Sn O O O O O Sn O O O O O O W O O O O", "tags": "100001000111110101000100000111101001000111011101100111001001000100101010111212121111222121222211111122111121212122212122121122121111222222221122111111111111111111111111111111111111111111", "positions_angstrom": [[5.143, 4.036, 10.266], [2.27, 1.735, 8.492], [4.449, 5.534, 6.295], [8.019, 7.15, 5.302], [8.524, 3.012, 6.526], [10.164, 6.87, 10.405], [5.318, 6.712, 5.554], [0.569, 9.319, 8.742], [6.514, 10.289, 7.792], [2.984, 0.785, 9.622], [0.676, 8.456, 13.72], [5.747, 8.631, 9.764], [9.578, 1.764, 12.357], [2.921, 7.357, 12.119], [6.81, 8.898, 8.61], [8.953, 3.044, 13.181], [5.598, 1.404, 5.929], [8.33, 9.039, 9.253], [6.651, 0.181, 6.194], [6.735, 7.722, 7.5], [9.37, 0.597, 7.946], [8.355, 0.725, 12.203], [8.494, 4.187, 7.639], [1.124, 5.967, 8.418], [9.398, 8.479, 6.993], [2.342, 7.92, 7.271], [1.857, 1.486, 6.904], [10.101, 3.689, 10.194], [4.376, 1.43, 10.105], [0.591, 6.897, 14.193], [9.458, 4.524, 12.79], [7.057, 4.287, 8.34], [3.533, 2.84, 12.15], [2.818, 5.676, 6.201], [5.484, 4.293, 8.684], [7.919, 9.021, 14.777], [4.62, 2.615, 6.427], [8.17, 0.663, 5.757], [8.886, 5.684, 7.223], [5.807, 8.524, 11.381], [6.566, 0.865, 14.146], [1.006, 4.493, 10.374], [1.88, 10.378, 6.672], [2.288, 6.892, 10.683], [10.148, 2.228, 10.89], [1.043, 6.1, 10.018], [4.791, 5.529, 7.89], [1.525, 5.6, 13.991], [5.992, 10.007, 11.975], [1.972, 9.331, 7.906], [1.638, 6.504, 6.951], [0.571, 9.281, 15.076], [9.948, 8.748, 12.698], [4.788, 2.652, 11.103], [9.27, 1.555, 6.622], [6.573, 7.714, 5.88], [2.075, 8.559, 12.848], [0.367, 1.914, 6.346], [4.869, 4.063, 5.695], [6.124, 2.144, 11.864], [4.868, 2.918, 8.029], [9.285, 6.987, 6.341], [3.149, 9.836, 8.898], [9.117, 4.553, 11.171], [9.59, 3.572, 8.667], [6.321, 9.27, 5.408], [6.751, 0.813, 12.56], [9.541, 9.507, 8.249], [2.088, 0.531, 10.947], [3.066, 2.214, 6.107], [2.789, 6.03, 13.067], [0.346, 6.641, 5.949], [7.071, 2.318, 21.329], [8.602, 5.484, 21.892], [9.985, 2.29, 19.113], [3.449, 1.084, 24.899], [6.878, 5.918, 22.797], [8.699, 10.175, 24.42], [5.416, 1.471, 18.539], [6.948, 7.77, 26.433], [8.774, 9.556, 22.379], [6.021, 8.24, 16.811], [10.555, 0.948, 22.803], [8.518, 0.314, 18.745], [10.449, 6.331, 24.91], [3.445, 4.957, 26.384], [8.702, 3.666, 26.006], [8.934, 0.488, 20.838], [5.2, 8.918, 26.004], [7.236, 1.806, 19.421], [1.7, 7.447, 24.618], [5.198, 2.202, 24.613], [5.199, 7.449, 24.615], [3.447, 10.207, 26.367], [5.826, 3.451, 15.039], [5.154, 4.92, 22.292], [4.477, 3.046, 19.525], [3.46, 6.274, 22.748], [6.619, 6.687, 18.823], [7.291, 9.177, 19.136], [10.447, 7.769, 26.433], [3.449, 6.33, 24.91], [6.326, 3.585, 17.71], [1.71, 10.049, 22.27], [3.535, 0.796, 22.766], [1.884, 10.311, 17.197], [6.948, 6.334, 24.907], [10.793, 8.982, 17.065], [10.453, 2.517, 26.427], [4.024, 1.758, 16.983], [8.699, 8.921, 26.005], [6.97, 0.868, 22.744], [8.704, 4.926, 24.427], [1.703, 2.201, 24.608], [1.694, 10.173, 24.42], [9.143, 7.524, 17.152], [6.951, 10.213, 26.376], [0.554, 4.522, 13.233], [5.204, 10.174, 24.421], [10.454, 4.959, 26.384], [5.364, 9.934, 22.293], [3.449, 2.514, 26.433], [3.524, 8.728, 22.642], [2.936, 0.796, 14.399], [5.194, 4.923, 24.428], [5.198, 3.666, 26.008], [0.68, 3.903, 20.821], [6.949, 4.96, 26.378], [1.635, 5.132, 22.164], [3.619, 2.147, 21.238], [8.582, 7.56, 19.278], [3.132, 3.804, 22.167], [8.698, 7.45, 24.616], [10.451, 1.082, 24.9], [6.949, 2.52, 26.429], [1.699, 8.917, 26.004], [6.949, 1.084, 24.901], [3.451, 7.767, 26.436], [10.448, 10.211, 26.375], [8.7, 2.201, 24.613], [5.397, 2.955, 22.193], [6.703, 4.456, 20.682], [1.702, 3.666, 26.006], [1.699, 4.922, 24.425], [10.359, 5.889, 22.76], [2.55, 1.146, 16.183], [6.892, 0.653, 17.3], [10.163, 4.172, 18.779], [4.74, 10.039, 18.388], [1.77, 1.214, 20.889], [1.488, 7.342, 17.3], [7.054, 7.564, 11.736], [5.403, 8.386, 18.545], [10.391, 2.055, 21.152], [4.042, 5.116, 17.652], [2.831, 6.196, 16.808], [6.916, 8.844, 22.558], [10.642, 8.895, 22.437], [5.182, 0.804, 20.65], [7.628, 7.493, 15.912], [9.359, 10.54, 16.854], [8.651, 7.516, 21.232], [3.393, 7.593, 21.138], [2.252, 1.423, 12.655], [8.253, 2.442, 15.729], [5.467, 4.909, 19.105], [4.434, 7.855, 11.907], [9.3, 5.541, 19.766], [7.818, 0.398, 15.57], [8.75, 5.888, 13.263], [4.509, 5.928, 20.584], [8.785, 3.294, 21.755], [5.039, 8.454, 20.56], [1.386, 2.382, 16.217], [8.948, 7.312, 11.876], [9.06, 4.251, 17.429], [3.744, 7.121, 15.717], [1.173, 4.708, 18.139], [1.963, 6.478, 20.741], [0.375, 1.249, 13.177], [9.896, 9.153, 18.97], [7.12, 3.805, 16.073], [2.361, 8.951, 20.535], [7.375, 5.59, 15.655], [3.886, 7.481, 18.42], [2.025, 5.122, 15.465]]}, "run_times": ["melt and quench of 2 cells with the learned potential PET-MAD, 64 runs (186 atoms): 2,515 to 9,291 s each on 4 vCPUs (AMD EPYC, Intel Xeon).", "r²SCAN relaxation, 127 runs (186 atoms): 167 to 864 s each on 16 vCPUs (AMD EPYC, Intel Xeon).", "HSE06 single point, 4 runs (186 atoms): 613 to 890 s each on 16 vCPUs (AMD EPYC)."]}